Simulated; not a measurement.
{"formula": "La2MnPd4As3", "space_group": "P-4m2", "property": "plasma frequency and Fermi velocity", "method": {"name": "r²SCAN", "program": "The DFT code and BoltzTraP2 26.3.1", "known_error": "In our tests on 28 metals, its plasma frequencies missed the measured ones by 13% in the median and were mostly too high, most of all in the magnets Fe and FeSn, at 1.7 and 2.6 times the measured."}, "notes": ["BoltzTraP2 interpolated the bands from 330 irreducible k-points. The sums over the Fermi surface are at 300 K, without spin–orbit coupling. The plasma frequency is Drude's, unscreened. All electrons are taken to have one mean free path λ, which isn't calculated. Correlations that make electrons heavier are left out.", "These are the figures of the magnetic order that is given, and can change much with that order.", "The remaining notes are on the crystal's structure and ground state.", "r²SCAN can give a metal moments that are too large, or that the real one lacks, and can choose the wrong order."], "values": {"plasma_frequency_eV": 2.15, "rms_fermi_velocity_1e5_m_per_s": 2.8, "resistivity_times_mean_free_path_1e-16_ohm_m2": 32.4, "lowest_plasma_frequency_eV": 1.96, "highest_plasma_frequency_eV": 2.24, "resistivity_times_mean_free_path_along_best_axis_1e-16_ohm_m2": 30.8, "resistivity_times_mean_free_path_along_worst_axis_1e-16_ohm_m2": 36.1}, "structure": {"cell": {"a": 4.311, "c": 10.558}, "sites": [["La", "2g", 0, 0.5, 0.2641], ["Mn", "1a", 0, 0, 0], ["Pd", "1c", 0.5, 0.5, 0.5], ["Pd", "1d", 0, 0, 0.5], ["Pd", "2g", 0, 0.5, 0.8694], ["As", "1b", 0.5, 0.5, 0], ["As", "2g", 0, 0.5, 0.6353]], "relaxed_in": "r²SCAN", "starting_structure": "a calculated one from the Alexandria database"}, "ground_state": {"method": "r²SCAN", "program": "dft", "energy_above_hull_meV_per_atom": 87, "magnetic_order": "antiferromagnetic"}, "notes_on_the_results": {"notes": ["The plasma frequency is 2.24 eV in the ab plane and 1.96 along c, with a root mean square of 2.15. On their own k-mesh, these sums have 0.45 states per eV and atom at the Fermi level.", "The resistivity times λ is 30.8 × 10⁻¹⁶ Ω m² in the ab plane and 36.1 along c, with a harmonic mean of 32.4."]}, "run_times": {"this_property": ["r²SCAN single point with band energies, 7 runs (20 atoms, 243 k-points, spin-polarised): from 42 s (bands at 30 k-points) to 6.7 min (bands at 330 k-points) on 16 vCPUs, summing to 22 min.", "BoltzTraP2, band interpolation and Boltzmann transport, 4 runs (20 atoms, 16 bands): from 4 s (30 irreducible k-points) to 6 s (330 irreducible k-points) on 4 vCPUs (AMD EPYC), summing to 20 s.", "Together these used 6.0 vCPU-hours."]}}